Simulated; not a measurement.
{"formula": "KNiPaO4", "space_group": "Imma", "property": "Bader charges", "method": {"name": "r²SCAN+U (U = 2.4 eV on Ni), with Bader's analysis of the density", "program": "our DFT code", "known_error": "In our tests on over 100 crystals, our DFT code's and VASP's mean charges of an element differed by 0.01 e in the median, and by about 0.3 e at most, in perchlorates, where our DFT code's match a calculation with all the electrons."}, "notes": ["A Bader charge is not an oxidation state: in a salt it's usually smaller, and in an alloy it also counts how the atoms share the space.", "Our own script averages the atoms' charges, and gives any maximum of the density on a bond between two like atoms of a non-metal or metalloid to those atoms.", "The values leave out spin–orbit coupling.", "The remaining notes are on the crystal's structure and ground state.", "Few compounds of Pa have been made, so a missing competing phase is likelier than usual.", "In our tests on oxides of divalent Mn or Ni, the gap in r²SCAN with a U was mostly too narrow, by up to 1.8 eV.", "With spin–orbit coupling a gap in r²SCAN+U is usually too narrow, so it needn't be nearer the real one than the gap without.", "r²SCAN+U can choose the wrong magnetic order, or give one to a crystal that really has none."], "structure": {"cell": {"a": 7.134, "b": 7.295, "c": 8.149}, "sites": [["K", "4e", 0, 0.25, 0.6023], ["Ni", "4c", 0.25, 0.25, 0.25], ["Pa", "4a", 0, 0, 0], ["O", "8h", 0, 0.0621, 0.25], ["O", "8i", 0.1841, 0.25, 0.0007]], "relaxed_in": "r²SCAN+U (U = 2.4 eV on Ni)", "starting_structure": "a calculated one from the Alexandria database"}, "values": {"mean_charges_e": {"K": 0.83, "Ni": 1.29, "Pa": 2.88, "O": -1.25}, "mean_basin_volumes_Å3": {"K": 18.2, "Ni": 10.6, "Pa": 16.8, "O": 15.1}}, "ground_state": {"method": "r²SCAN+U", "program": "our DFT code", "energy_above_hull_meV_per_atom": 235, "magnetic_order": "antiferromagnetic"}, "run_times": {"this_property": ["Our DFT code, r²SCAN+U single point with Bader charges (28 atoms, 96 k-points, spin-polarised): 28 s on 16 vCPUs (AMD EPYC)."]}}